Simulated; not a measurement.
{"formula": "CaCuPu2O8", "space_group": "Cmmm", "property": "altermagnetism and spin splitting", "method": {"name": "r²SCAN+U (U = 1 eV on Pu)", "program": "dft", "known_error": "Its classing of a given order agreed with a second analysis for all 137 antiferromagnets in our tests, so it is as sure as the calculated order and structure."}, "notes": ["The values leave out spin–orbit coupling.", "The remaining notes are on the crystal's structure and ground state.", "The moments on plutonium are the spins alone, without the orbital moment, which opposes the spin and is usually as large or larger. The real moments on plutonium, and their order, may be quite different, or they may vanish.", "r²SCAN+U can choose the wrong magnetic order, or give one to a crystal that really has none."], "caution": "The crystal's structure or ground state is in some doubt; see the notes after the results.", "values": {"is_altermagnet": false, "largest_spin_moment_within_a_sphere_μB": 1.93}, "structure": {"cell": {"a": 6.659, "b": 6.785, "c": 6.989}, "sites": [["Ca", "2a", 0, 0, 0], ["Cu", "2d", 0, 0, 0.5], ["Pu", "4l", 0, 0.5, 0.2553], ["O", "4i", 0, 0.3203, 0], ["O", "4j", 0, 0.2914, 0.5], ["O", "8o", 0.2176, 0, 0.264]], "relaxed_in": "r²SCAN+U (U = 1 eV on Pu)", "starting_structure": "a calculated one from the Alexandria database"}, "ground_state": {"method": "r²SCAN+U", "program": "dft", "energy_above_hull_meV_per_atom": 176, "magnetic_order": "antiferromagnetic"}, "notes_on_the_results": {"notes": ["In the calculated order, spins are parallel out to 3.74 Å, and opposed in all of the Cu–Pu pairs at 3.80 Å and in all of the Cu–Cu pairs at 4.75 Å. The real crystal's pattern can be another.", "It isn't an altermagnet, since a translation takes one spin's atoms to the other's, which makes the two spins' bands the same at every k-point. None of the orders that were searched is one.", "The remaining notes are on the crystal's structure and ground state.", "An order of the f orbitals strains the crystal by up to 1.0% and shifts atoms by up to 0.09 Å, which is averaged out in the structure that is given.", "The crystal has moments on Cu, which has no U, and in our tests on such compounds the gap in r²SCAN+U was typically a third of HSE06's."]}}